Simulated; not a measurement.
{"formula": "Eu3CdO", "space_group": "Pm-3m", "property": "optical response and colour of a metal", "method": {"name": "r²SCAN+rVV10", "program": "dft", "known_error": "In our tests on 21 metals, its reflectance near 633 nm missed the measured one by 4 percentage points in the median, but by 19 to 28 in copper, TiN and AuAl₂, and in an earlier test by 38 in VN."}, "notes": ["The spectrum is that of independent particles, without local fields or spin–orbit coupling. The free electrons' damping isn't calculated, but taken as 0.1 eV. The transitions between bands are smeared by 0.1 eV, and their lifetimes, which would smooth peaks and dips, are left out.", "A reflectance is a flat surface's at normal incidence, and the colour is that of its mirror reflection in daylight. They and ε are means over polarisations. The film is free-standing and has that mean ε, and the sunlight is AM1.5G. The sphere is far smaller than the wavelength, and a value for a range is a mean over photon energy.", "These are the figures of the magnetic order that is given, and can change much with that order. The plasma energy and colour can be far off if the moments are false. r²SCAN+rVV10 misplaces the f levels of Eu, so the transitions from or to them are unreliable.", "The lowest plasmon is taken as the first energy at which ε₁ rises through zero with an ε₂ under 2, or under 5 if that zero is sharp. The strongest peak of energy loss can lie far higher. Over 8 eV ε₁ often grazes zero, so the plasmon can be many eV wide, and another zero could have counted. Its energy hasn't been tested against measurement.", "The remaining notes are on the crystal's structure and ground state.", "r²SCAN puts Eu's filled 4f levels too high, which narrows the gap of a compound of divalent Eu or closes it, and its volume can be 5% too small. It also binds trivalent Eu too weakly, by about 0.6 eV for each Eu atom beyond its usual error, in our test against measurement."], "caution": "The crystal's structure or ground state is in some doubt; see the notes after the results.", "structure": {"cell": {"a": 5.003}, "sites": [["Eu", "3c", 0, 0.5, 0.5], ["Cd", "1a", 0, 0, 0], ["O", "1b", 0.5, 0.5, 0.5]], "relaxed_in": "r²SCAN+rVV10", "starting_structure": "a calculated one from the Alexandria database"}, "values": {"unscreened_plasma_energy_of_free_electrons_eV": 2.92, "lowest_plasmon_eV": 8.08, "interband_onset_eV": null, "reflectance_percent": {"450 nm": 41, "550 nm": 41, "633 nm": 40, "650 nm": 40}, "permittivity_at_633_nm": {"ε1": 1.0, "ε2": 10}, "interband_ε2": {"0.5 eV": 34, "0.75 eV": 37, "1 eV": 17, "1.25 eV": 13, "1.5 eV": 8.1, "2 eV": 10, "3 eV": 5.4, "5 eV": 4.0}, "colour_CIELAB": {"L*": 70, "a*": -2, "b*": 1, "C*": 2}, "sunlight_absorbed_by_an_opaque_piece_percent": 52, "daylight_through_a_10_nm_film_percent": 42, "absorption_of_a_small_sphere_in_water_um2_per_um3": {"400 to 700 nm": 29, "700 to 1350 nm": 12}, "mean_interband_ε2_from_800_to_2500_nm": 21}, "ground_state": {"method": "r²SCAN+rVV10", "program": "dft", "energy_above_hull_meV_per_atom": 0, "magnetic_order": "ferromagnetic"}, "notes_on_the_results": {"notes": ["The mean ε₁ first rises through zero at 1.60 eV, but with an ε₂ of 8.0 that is too damped to count as a plasmon. The lowest zero that is sharp, or has little loss, is the plasmon at 8.08 eV.", "The mean ε₂ of the transitions between bands is already over 1 at 0.3 eV, the lowest energy that is looked at, so no onset is given. A clear window, in which it stays under 1 just above the plasmon, is looked for only where the plasmon lies under 5 eV.", "Between 0.5 and 5 eV, a small sphere of it in water absorbs with its most prominent peak at 4.44 eV, where its cross-section for each volume is 76 μm² per μm³ and ε is −0.61 + 4.2i. The sphere's plasmon needs ε₁ near −3.5 and a small ε₂.", "The remaining notes are on the crystal's structure and ground state.", "r²SCAN+rVV10 can choose the wrong magnetic order in a metal."]}, "run_times": {"this_property": ["r²SCAN+rVV10 single point with independent-particle optics (5 atoms, 1,024 k-points, 124 bands, k·p interpolation between the k-points, spin-polarised): 75 s on 4 vCPUs (AMD EPYC)."]}}